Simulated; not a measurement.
{"formula": "Hf3Ni2Cu", "space_group": "Cmmm", "property": "orbital make-up of the electronic states", "method": {"name": "r²SCAN, with Löwdin's projections of the states", "program": "our DFT code", "known_error": "In our tests on 61 crystals, our DFT code and VASP agreed within 0.05 eV on a centre and 1 point on a share nine times in ten, but another choice of orbitals often changes a share by 10 to 60% of itself, and typically moves a centre by 0.1 eV, or by 0.3 for an early metal's d and 0.7 for a metal's p."}, "notes": ["Our DFT code projects the states on free atoms' orbitals, made orthogonal by Löwdin's method, and our own script averages over energy, so counts and shares are approximate.", "A shell's centre is the mean energy of the middle 80% of its filled states, over all its element's atoms, and its marks are the means around their 10% and 90% points. Its count includes its share of the bonds, so a formally empty shell has one too.", "Energies are from the Fermi level, and states are counted down to −12 eV, or −17 for Hf 5d. A shell may have gaps between its marks, so its centre is a mean and needn't be a level. Weight in a distant band can pull a mark far out, and the centre too.", "Densities of states are of both spins, and are converged to about 5%, except beside narrow peaks and in dips. Those at the Fermi level are averaged over about 0.1 eV, so beside a steep edge they take in its tail.", "The rest of the states lies in shells that aren't named, such as most elements' outer s, or in no orbital, as between the atoms. Most metals' empty p shells aren't projected on, so their neighbours' counts and shares take in part of that weight.", "These states are calculated without spin–orbit coupling, which would split Hf 5d."], "structure": {"cell": {"a": 4.493, "b": 13.487, "c": 3.178}, "sites": [["Hf", "2a", 0, 0, 0], ["Hf", "4i", 0, 0.3303, 0], ["Ni", "4j", 0, 0.1618, 0.5], ["Cu", "2c", 0.5, 0, 0.5]], "relaxed_in": "r²SCAN", "starting_structure": "a calculated one from the Alexandria database"}, "values": {"filled_shells": {"Hf 5d": {"electrons_per_atom": 3.2, "centre_eV": -2.65, "lower_mark_eV": -4.8, "upper_mark_eV": -0.4}, "Ni 3d": {"electrons_per_atom": 8.8, "centre_eV": -2.44, "lower_mark_eV": -3.5, "upper_mark_eV": -1.2}, "Cu 3d": {"electrons_per_atom": 9.6, "centre_eV": -3.73, "lower_mark_eV": -4.4, "upper_mark_eV": -2.6}}, "states_at_the_fermi_level_per_eV_per_atom": 0.89, "mean_states_per_eV_per_atom_in_ranges_from_the_fermi_level": {"−1.5 to 0 eV": 0.73, "−0.3 to 0 eV": 0.78, "0 to 0.3 eV": 1.11, "0 to 1.5 eV": 0.87}, "shares_at_the_fermi_level_percent": {"Hf 5d": 64, "Ni 3d": 21, "Cu 3d": 3, "the rest": 12}, "states_at_the_fermi_level_per_eV_per_atom_of_its_element": {"Hf 5d": 1.13, "Ni 3d": 0.56, "Cu 3d": 0.16}}, "ground_state": {"method": "r²SCAN", "program": "our DFT code", "energy_above_hull_meV_per_atom": 106, "magnetic_order": "none"}, "notes_on_the_results": {"notes": ["Within 1.5 eV of the Fermi level the density of states, per eV and atom and averaged over about 0.1 eV, is highest (1.41) at +0.45 eV. It stays above half of that from −0.28 to +0.62 eV. Within 1.5 eV of the Fermi level it is lowest (0.16) at +0.85 eV."]}, "run_times": {"this_property": ["Our DFT code, r²SCAN single point with density of states (6 atoms, 704 k-points, 5,376-point k-mesh for the density of states): 36 s on 16 vCPUs (AMD EPYC)."]}}